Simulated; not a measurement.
{"formula": "PrCrO4", "space_group": "I4_1/amd", "property": "phonon spectrum", "method": {"name": "harmonic phonons by finite displacements in r²SCAN+U", "program": "Our DFT code for the forces and phonopy 4.13 for the dynamical matrices, with our own scripts for the force constants, their interpolation and the sums", "known_error": "In our tests of r²SCAN, 11 of 136 crystals with a measured structure had an imaginary mode, and in 7 crystals whose lowest mode was at 20i to 73i cm⁻¹, VASP's lay within 9 cm⁻¹ of it. Those tests had phonopy's usual interpolation, and not this one, which hasn't been tested against measurement. It's least sure for the softest sound waves, which it can make too stiff or too soft, above all in layers, chains or molecules."}, "notes": ["The force constants are from frozen waves at 4 distinct wavevectors, on a superlattice that is at least 12 Å across.", "The LO–TO splitting is from Born charges and ε∞ found by perturbation theory in our DFT code with PBEsol+U, on the crystal as relaxed in PBEsol+U, with a U of 2.8 eV on Cr, so the longitudinal modes and the highest frequency are less sure than the rest.", "The optical frequencies at Γ are without the shift of the longitudinal modes.", "The zone's boundary is listed only where a wave doubles the cell.", "A negative frequency is an imaginary one.", "Wavevectors q are in the reciprocal axes of the conventional cell.", "Our tests of these vibrations against measurement had no crystal with a partly filled 4f shell in the core.", "The remaining notes are on the crystal's structure and ground state.", "Pr is calculated as trivalent, with its 4f electrons held in the core, so their moment and levels are left out. Its PAW file is pslibrary's, regenerated with an added f projector that was set by agreement with VASP.", "Pr's filled 4f level can really lie above the anions' bands, and narrow the gap greatly.", "r²SCAN+U can choose the wrong magnetic order, or give one to a crystal that really has none."], "caution": "Some of these results are doubtful; see the notes after them.", "structure": {"origin_choice": 2, "cell": {"a": 7.38, "c": 6.451}, "sites": [["Pr", "4a", 0, 0.75, 0.125], ["Cr", "4b", 0, 0.25, 0.375], ["O", "16h", 0, 0.074, 0.2056]], "relaxed_in": "r²SCAN+U (U = 1 eV on Cr)", "starting_structure": "a measured one from the Crystallography Open Database"}, "values": {"has_imaginary_modes": true, "most_imaginary_frequency_cm-1": -93, "most_imaginary_at": "Γ", "highest_frequency_cm-1": 950, "optical_frequencies_at_gamma_cm-1": [-93, 81, 107, 107, 119, 128, 151, 151, 155, 161, 161, 242, 242, 242, 249, 275, 275, 286, 286, 367, 367, 404, 468, 468, 491, 726, 726, 765, 765, 847, 855, 866, 879], "highest_longitudinal_frequency_at_gamma_cm-1": 942, "frequencies_at_zone_boundary_cm-1": {"q = (1/2, 0, 1/2)": [-89, -58, 58, 98, 113, 114, 121, 130, 136, 151, 171, 173, 177, 186, 227, 244, 256, 259, 269, 272, 314, 324, 338, 342, 415, 423, 473, 514, 731, 765, 766, 772, 842, 863, 867, 937], "q = (0, 0, 1)": [-64, -64, 37, 37, 99, 99, 119, 119, 149, 149, 156, 156, 165, 165, 244, 244, 256, 256, 261, 261, 295, 295, 361, 361, 430, 430, 498, 498, 718, 718, 782, 782, 862, 862, 900, 900], "q = (1/2, 1/2, 0)": [-58, -58, 81, 81, 114, 114, 134, 134, 140, 140, 148, 148, 177, 177, 240, 240, 254, 254, 258, 258, 329, 329, 340, 340, 435, 435, 478, 478, 748, 748, 841, 841, 848, 848, 863, 863]}, "dispersion_cm-1": {"(ζ, 0, 0)": {"ζ = 0": [-93, 0, 0, 0, 81, 107, 107, 119, 128, 151, 151, 155, 161, 202, 242, 242, 242, 249, 275, 275, 286, 311, 367, 367, 404, 468, 468, 491, 726, 765, 765, 847, 855, 860, 866, 879], "ζ = 1/6*": [-93, 15, 23, 50, 85, 97, 113, 120, 126, 150, 154, 156, 161, 201, 242, 243, 243, 247, 274, 275, 287, 315, 363, 367, 406, 465, 469, 491, 726, 766, 768, 847, 849, 864, 866, 878], "ζ = 1/2*": [-88, 36, 38, 65, 108, 114, 120, 127, 128, 140, 151, 161, 168, 182, 242, 244, 249, 250, 262, 269, 293, 332, 339, 366, 419, 448, 478, 492, 725, 768, 774, 823, 859, 866, 869, 886], "ζ = 1": [-64, -64, 37, 37, 99, 99, 119, 119, 149, 149, 156, 156, 165, 165, 244, 244, 256, 256, 261, 261, 295, 295, 361, 361, 430, 430, 498, 498, 718, 718, 782, 782, 862, 862, 900, 900]}, "(ζ, ζ, 0)": {"ζ = 0": [-93, 0, 0, 0, 81, 107, 107, 119, 128, 151, 151, 155, 161, 202, 242, 242, 242, 249, 275, 275, 286, 311, 367, 367, 404, 468, 468, 491, 726, 765, 765, 847, 855, 860, 866, 879], "ζ = 1/4*": [-89, 46, 67, 72, 82, 98, 113, 117, 131, 149, 152, 163, 165, 196, 241, 243, 245, 247, 268, 271, 301, 319, 355, 360, 413, 457, 471, 487, 733, 760, 792, 848, 850, 859, 865, 873], "ζ = 1/2": [-58, -58, 81, 81, 114, 114, 134, 134, 140, 140, 148, 148, 177, 177, 240, 240, 254, 254, 258, 258, 329, 329, 340, 340, 435, 435, 478, 478, 748, 748, 841, 841, 848, 848, 863, 863]}, "(0, 0, ζ)": {"ζ = 0": [-93, 0, 0, 0, 81, 107, 107, 119, 128, 151, 151, 155, 161, 161, 242, 242, 249, 275, 275, 286, 286, 328, 367, 367, 404, 468, 474, 491, 726, 726, 765, 765, 855, 866, 879, 942], "ζ = 1/3*": [-97, 48, 48, 62, 95, 99, 99, 131, 131, 132, 163, 171, 178, 178, 229, 250, 250, 275, 275, 295, 301, 301, 351, 351, 408, 435, 473, 519, 730, 730, 766, 766, 840, 872, 872, 949], "ζ = 1/2*": [-91, -39, 63, 63, 93, 93, 107, 134, 134, 161, 175, 177, 177, 177, 223, 252, 252, 261, 273, 273, 313, 313, 340, 340, 413, 424, 473, 528, 730, 730, 768, 768, 837, 869, 871, 949], "ζ = 1": [-64, -64, 37, 37, 99, 99, 119, 119, 149, 149, 156, 156, 165, 165, 244, 244, 256, 256, 261, 261, 295, 295, 361, 361, 430, 430, 498, 498, 718, 718, 782, 782, 862, 862, 900, 900]}}, "density_of_states": {"bin_width_cm-1": 50, "percent_of_modes": [1, 6, 16, 11, 6, 11, 8, 2, 5, 4, 2, 0, 0, 0, 4, 6, 3, 7, 2], "percent_imaginary": 4.8}, "mean_frequency_cm-1": null, "zero_point_energy_meV_per_atom": null, "vibrational_entropy_J_per_K_mol_atoms": null, "isochoric_heat_capacity_J_per_K_mol_atoms": null}, "ground_state": {"method": "r²SCAN+U", "program": "our DFT code", "energy_above_hull_meV_per_atom": 1, "magnetic_order_without_4f_moments": "antiferromagnetic"}, "notes_on_the_results": {"notes": ["For the interpolation, each force constant, apart from the dipoles' part, which is summed by Ewald's method, is shared among its pair's periodic images, with weights that fall as the seventh power of their distance, and the shares are then adjusted to meet Born and Huang's conditions of rotational invariance and zero stress. That leaves the modes at the superlattice's own wavevectors as they were calculated.", "There are imaginary modes at 4 of the 4 wavevectors that were calculated. The lowest calculated mode is 93i cm⁻¹ at Γ. It has 100% of its kinetic energy on O, and moves the atoms mostly perpendicular to c. O moves furthest. So the crystal would distort at 0 K, unless zero-point motion prevents it. Heat can make such a structure stable, which harmonic phonons can't show.", "The sums over the modes don't count as values, since they need every mode to be real. With every imaginary mode, which is 4.8% of all, taken as a real one of the same size, the sums over the zone give a mean frequency of 359 cm⁻¹, a zero-point energy of 66.8 meV per atom, and at 298 K an entropy of 22.7 and a heat capacity of 18.9 J/(K·mol of atoms). The lowest gap in the spectrum runs from 202 to 223 cm⁻¹.", "The forces are those of its calculated antiferromagnetic order at 0 K.", "The dispersion's lines are in the reciprocal axes of the conventional cell, and run from Γ up to the wave that doubles the primitive cell. A point with * is interpolated, which is least sure for the lowest branches, and can make a real mode imaginary, or an imaginary one real. At ζ = 0 the longitudinal modes have their shift for that direction. A mode with * that lies below the lowest calculated one may be the interpolation's own error.", "The remaining notes are on the crystal's structure and ground state.", "In our tests on oxides of tetravalent or pentavalent Cr, so narrow a gap in r²SCAN with a U was typically a quarter of HSE06's. So it may be several times too narrow, though the only one that we could set against measurement was too wide."]}, "run_times": {"this_property": ["Our DFT code, r²SCAN+U single point (12 atoms, 360 k-points, spin-polarised): 55 s on 4 vCPUs (AMD EPYC).", "Our DFT code, r²SCAN+U single point, 28 runs (spin-polarised): from 45 s (12 atoms, 360 k-points) to 2.2 min (24 atoms, 180 k-points) on 16 vCPUs (AMD EPYC), summing to 43 min.", "Our DFT code, PBEsol+U single point, 5 runs (12 atoms, spin-polarised): from 6 s (3×3×3 k-mesh, light settings) to 23 s (6×6×6 k-mesh) on 4 vCPUs (AMD EPYC), summing to 56 s.", "Our DFT code, PBEsol+U search for the lowest filling of the orbitals, 2 runs (12 atoms, 3×3×3 k-mesh, spin-polarised, light settings): 6 to 58 s each on 4 vCPUs (AMD EPYC).", "Our DFT code, PBEsol+U relaxation (12 atoms, 5×5×5 k-mesh, spin-polarised, 5 steps): 53 s on 4 vCPUs (AMD EPYC).", "Our DFT code, PBEsol+U single point with band energies (12 atoms, 6×6×6 k-mesh, bands at 95 k-points, spin-polarised): 17 s on 16 vCPUs (AMD EPYC).", "Our DFT code, PBEsol+U single point with band energies, 2 runs (12 atoms, 6×6×6 k-mesh, spin-polarised): 21 s (bands at 13 k-points) and 29 s (bands at 17 k-points) on 4 vCPUs (AMD EPYC).", "Our DFT code, PBEsol+U DFPT permittivity and Born charges with their ground state (12 atoms, 6×6×6 k-mesh, 6×6×6 k-mesh for the field's response in a reduced basis, 800-point k-mesh for the sum of the electric susceptibility, spin-polarised): 2.8 min on 16 vCPUs (AMD EPYC).", "phonopy, phonon spectrum and thermal properties from given force constants (12 atoms): 4 s on 4 vCPUs (AMD EPYC).", "phonopy, phonon spectrum and thermal properties from given force constants (12 atoms): 19 s on 1 vCPU (Intel Xeon).", "phonopy, phonon density of states from given force constants (12 atoms): 8 s on 1 vCPU (Intel Xeon).", "phonopy, phonon dispersion from given force constants (12 atoms): 1 s on 1 vCPU (Intel Xeon).", "Together these used 13 vCPU-hours."]}}